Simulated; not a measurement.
{"formula": "LaCrMnC2", "space_group": "I-4m2", "property": "orbital make-up of the electronic states", "method": {"name": "r²SCAN, with Löwdin's projections of the states", "program": "our DFT code", "known_error": "In our tests on 61 crystals, our DFT code and VASP agreed within 0.05 eV on a centre and 1 point on a share nine times in ten, but another choice of orbitals often changes a share by 10 to 60% of itself, and typically moves a centre by 0.1 eV, or by 0.3 for an early metal's d and 0.7 for a metal's p."}, "notes": ["Our DFT code projects the states on free atoms' orbitals, made orthogonal by Löwdin's method, and our own script averages over energy, so counts and shares are approximate.", "A shell's centre is the mean energy of the middle 80% of its filled states, over all its element's atoms, and its marks are the means around their 10% and 90% points. Its count includes its share of the bonds, so a formally empty shell has one too.", "Energies are from the Fermi level, and states are counted down to −12 eV, or −17 for La 5d, Cr 3d and C 2p. A shell may have gaps between its marks, so its centre is a mean and needn't be a level. Weight in a distant band can pull a mark far out, and the centre too.", "Densities of states are of both spins, and are converged to about 5%, except beside narrow peaks and in dips. Those at the Fermi level are averaged over about 0.1 eV, so beside a steep edge they take in its tail.", "The rest of the states lies in shells that aren't named, such as most elements' outer s, or in no orbital, as between the atoms. Most metals' empty p shells aren't projected on, so their neighbours' counts and shares take in part of that weight.", "The d shell of La is wide enough to take in part of the neighbours' states, so its weight in the filled states and at the Fermi level can be too high.", "The f shell of La is empty in the free atom, so its count is mixed in from other states, and its weight in the filled states and at the Fermi level depends much on the projection.", "The remaining notes are on the crystal's structure and ground state.", "r²SCAN puts the magnetic metals Cr, Fe and Co too low in energy beside many of their compounds, so one that has been made can seem unstable, most of all where that element is among its competing phases.", "r²SCAN can give a metal moments that are too large, or that the real one lacks, and can choose the wrong order."], "caution": "The crystal's structure or ground state is in some doubt; see the notes after the results.", "structure": {"cell": {"a": 3.436, "c": 11.14}, "sites": [["La", "2a", 0, 0, 0], ["Cr", "2c", 0, 0.5, 0.25], ["Mn", "2d", 0, 0.5, 0.75], ["C", "4e", 0, 0, 0.3474]], "relaxed_in": "r²SCAN", "starting_structure": "a calculated one from the Alexandria database"}, "values": {"filled_shells": {"La 5d": {"electrons_per_atom": 2.0, "centre_eV": null, "lower_mark_eV": null, "upper_mark_eV": -0.4}, "La 4f": {"electrons_per_atom": 0.2, "centre_eV": -1.87, "lower_mark_eV": -5.7, "upper_mark_eV": -0.2}, "Cr 3d": {"electrons_per_atom": 5.0, "centre_eV": -2.62, "lower_mark_eV": -6.5, "upper_mark_eV": -0.5}, "Mn 3d": {"electrons_per_atom": 5.6, "centre_eV": -2.84, "lower_mark_eV": -5.5, "upper_mark_eV": -0.6}, "C 2p": {"electrons_per_atom": 3.3, "centre_eV": -3.58, "lower_mark_eV": -5.2, "upper_mark_eV": -1.5}}, "states_at_the_fermi_level_per_eV_per_atom": 0.36, "mean_states_per_eV_per_atom_in_ranges_from_the_fermi_level": {"−1.5 to 0 eV": 0.64, "−0.3 to 0 eV": 0.65, "0 to 0.3 eV": 0.31, "0 to 1.5 eV": 0.68}, "shares_at_the_fermi_level_percent": {"Cr 3d": 35, "Mn 3d": 34, "La 5d": 13, "C 2p": 12, "La 4f": 3, "the rest": 4}, "states_at_the_fermi_level_per_eV_per_atom_of_its_element": {"La 5d": 0.23, "La 4f": 0.055, "Cr 3d": 0.63, "Mn 3d": 0.61, "C 2p": 0.11}}, "ground_state": {"method": "r²SCAN", "program": "our DFT code", "energy_above_hull_meV_per_atom": 92, "magnetic_order": "ferrimagnetic"}, "notes_on_the_results": {"notes": ["Part of La 5d lies far down, among the s bands, which pull its lower mark down to −9.4 eV, and can pull its centre too, which comes out at −3.06 eV, so neither is given as a value.", "Within 1.5 eV of the Fermi level the density of states, per eV and atom and averaged over about 0.1 eV, is highest (0.93) at +1.35 eV. Within 1.5 eV of the Fermi level it is lowest (0.29) at +0.15 eV.", "The remaining notes are on the crystal's structure and ground state.", "Against the structure on which the magnetic orders were first compared, the lowest one's relaxation strains the crystal by up to 1.6% and shifts atoms by up to 0.07 Å."]}, "run_times": {"this_property": ["Our DFT code, r²SCAN single point with density of states (5 atoms, 11×11×11 k-mesh, 20×20×20 k-mesh for the density of states, spin-polarised): 31 s on 16 vCPUs (AMD EPYC)."]}}